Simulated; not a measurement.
{"formula": "Ni3Pt", "space_group": "C2/m", "property": "relaxed structure and formation energy", "method": {"name": "r²SCAN", "program": "dft", "known_error": "On magnetic metals in our tests, it missed measured formation enthalpies by 0.08 eV per atom and volumes by 2% on average. Its competing phases and elements may have used one too. Put on one zero, their energies agreed within 0.13 meV per atom in nine of ten, but about one magnetic run in fifty ended in another state."}, "notes": ["A learned potential took the relaxation's first steps, and DFT finished it. No distortion of lower symmetry was looked for, except any that an order of spins or orbitals brings, so the crystal may be unstable against one.", "The values with spin–orbit coupling rest on a further run, with no atom moved and the spins started along c. All the others leave it out.", "The hull is built from a list of measured and predicted phases of these elements, in the same method. Most of those were relaxed by a learned potential and then loosely by DFT, which in a few left the potential's cell as it was.", "In our tests the cohesive energies of 22 transition metals missed by 0.4 eV per atom on average, and a compound carries its elements' errors in proportion.", "The states at the Fermi level are averaged over about 0.1 eV.", "A label such as Ni1 counts that element's sites, in the structure's order.", "The formation energy is relative to ferromagnetic fcc Ni and fcc Pt.", "r²SCAN can give a metal moments that are too large, or that the real one lacks, and can choose the wrong order."], "structure": {"cell": {"a": 8.464, "b": 2.628, "c": 4.399, "beta": 100.93}, "sites": [["Ni", "2a", 0, 0, 0], ["Ni", "4i", 0.2524, 0, 0.7619], ["Pt", "2d", 0, 0.5, 0.5]], "relaxed_in": "r²SCAN", "before_relaxation": {"source": "a calculated one from the Alexandria database", "space_group": "C2/m", "cell": {"a": 8.525, "b": 2.642, "c": 4.438, "beta": 100.94}, "sites": [["Ni", "2a", 0, 0, 0], ["Ni", "4i", 0.2528, 0, 0.7599], ["Pt", "2d", 0, 0.5, 0.5]]}}, "values": {"formation_energy_eV_per_atom": -0.066, "energy_above_hull_meV_per_atom": 24, "cohesive_energy_eV_per_atom": 4.98, "band_gap_eV": 0.0, "states_at_fermi_level_per_eV_per_atom": 0.75, "unenhanced_sommerfeld_coefficient_mJ_per_K2_per_mol_of_atoms": 1.76, "density_g_per_cm3": 12.83, "volume_Å3_per_atom": 12.01, "magnetic_order": "ferromagnetic", "kind_of_order_is_decided_in_this_method": true, "net_moment_μB_per_formula_unit": 2.62, "formation_energy_with_spin_orbit_eV_per_atom": -0.065, "band_gap_with_spin_orbit_eV": 0.0, "states_at_fermi_level_with_spin_orbit_per_eV_per_atom": 0.78, "dimensions_of_bonding": 3, "is_polar": false, "nearest_neighbours_Å": {"Ni–Ni": 2.48, "Ni–Pt": 2.56}, "neighbours": {"Ni1": "8 Ni (4 at 2.53, 2 at 2.55 and 2 at 2.63 Å) and 4 Pt at 2.56 Å [cuboctahedron]", "Ni2": "9 Ni at 2.48 to 2.65 Å and 3 Pt (1 at 2.58 and 2 at 2.59 Å) [cuboctahedron]", "Pt": "10 Ni (4 at 2.56, 2 at 2.58 and 4 at 2.59 Å) and 2 Pt at 2.63 Å [cuboctahedron]"}, "lowest_mixture_of_other_formulas": [{"formula": "Ni4Pt", "space_group": "I4/m", "share_of_atoms": 0.5, "formation_energy_eV_per_atom": -0.066, "structure_is_from": "Alexandria"}, {"formula": "Ni7Pt3", "space_group": "C2/m", "share_of_atoms": 0.5, "formation_energy_eV_per_atom": -0.093, "structure_is_from": "Alexandria"}], "energy_above_that_mixture_meV_per_atom": 14}, "measured": ["Measured on Ni0.75Pt0.25 (alloy): saturation moment per atom 0.44 μB."], "notes_on_the_results": {"notes": ["The crystal lies 24 meV per atom above another structure of this formula, one from the Materials Project in space group Pm-3m. That structure has a formation energy of −0.090 eV per atom and 11.9 Å³ per atom, and is listed with 4 atoms in its primitive cell. On its own mesh of k-points, that structure's gap is zero in r²SCAN. The Materials Project or the COD lists a sample in that space group."]}, "run_times": {"relaxation_and_ground_state": ["The learned potential PET-OMat, first guess at the structure, which DFT may not use (4 atoms): 8 s on 4 vCPUs (Intel Xeon).", "r²SCAN single point, 5 runs (4 atoms): from 7 s (972 k-points, light settings) to 25 s (972 k-points, spin-polarised, light settings) on 4 vCPUs, summing to 81 s.", "r²SCAN single point, 7 runs (8 atoms, spin-polarised): from 7 s (486 k-points, light settings) to 21 s (960 k-points) on 16 vCPUs (AMD EPYC), summing to 92 s.", "r²SCAN relaxation, 4 runs (spin-polarised): from 12 s (4 atoms, 900 k-points, 5 steps) to 43 s (4 atoms, 5,184 k-points, 5 steps) on 16 vCPUs (AMD EPYC), summing to 98 s.", "r²SCAN single point, 6 runs (spin-polarised, light settings): from 31 s to 1.9 min (both of those: 8 atoms, 486 k-points) on 16 vCPUs (AMD EPYC), summing to 7.6 min.", "r²SCAN single point (4 atoms, 972 k-points, spin-polarised, light settings): 3.4 min on 4 vCPUs (Intel Xeon).", "r²SCAN single point with band energies, 2 runs (4 atoms, 5,184 k-points, bands at 574 k-points, spin-polarised): 32 to 37 s each on 16 vCPUs (AMD EPYC).", "r²SCAN single point with density of states (4 atoms, 3,430 k-points, spin-polarised): 28 s on 16 vCPUs (AMD EPYC).", "r²SCAN+SOC single point with density of states (4 atoms, 3,430 k-points): 4.2 min on 16 vCPUs (AMD EPYC).", "Together these used 4.7 vCPU-hours."]}}